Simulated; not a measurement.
{"formula": "Li2NiCo(PO4)2", "space_group": "P2_1/m", "property": "magnetic ground state among collinear orders", "method": {"name": "r²SCAN+U (U = 2.4 eV on Ni and 2.3 eV on Co)", "program": "dft", "known_error": "On oxides and halides with a U in our tests, it told rightly whether a magnet has a net moment or is an antiferromagnet in 158 of 184, missed measured ordered moments by 0.3 μB on average, and gave an order to 10 of 11 that really have none. Its competing phases and elements may have used any of our builds. Put on one zero, their energies agreed within 0.13 meV per atom in nine of ten, but about one magnetic run in fifty ended in another state."}, "notes": ["The moments are spins alone, and a site's is that within a sphere whose radius is about 0.4 of its atom's shortest bond.", "In our tests on oxides, the gap in r²SCAN with a U missed measured ones by 0.5 eV on average, and was about as often too wide as too narrow."], "caution": "Some of these results are doubtful; see the notes after them.", "structure": {"cell": {"a": 4.69, "b": 5.89, "c": 10.107, "beta": 89.94}, "sites": [["Li", "2a", 0, 0, 0], ["Li", "2d", 0.5, 0, 0.5], ["Ni", "2e", 0.0184, 0.25, 0.2777], ["Co", "2e", 0.4811, 0.25, 0.7778], ["P", "2e", 0.5845, 0.25, 0.0968], ["P", "2e", 0.9177, 0.25, 0.5917], ["O", "2e", 0.2415, 0.25, 0.596], ["O", "2e", 0.2597, 0.25, 0.1007], ["O", "2e", 0.7048, 0.25, 0.9549], ["O", "2e", 0.7951, 0.25, 0.4501], ["O", "4f", 0.2217, 0.5426, 0.337], ["O", "4f", 0.2755, 0.5433, 0.832]], "relaxed_in": "r²SCAN+U (U = 2.4 eV on Ni and 2.3 eV on Co)", "starting_structure": "a calculated one from the Materials Project"}, "values": {"magnetic_order": "antiferromagnetic", "kind_of_order_is_decided_in_this_method": true, "net_moment_μB_per_formula_unit": 0.0, "site_moments_μB": {"Ni": [1.72, -1.72], "Co": [2.62, -2.62]}, "list_of_orders": [{"order": "the ground state's order (spins opposed in all of the Co–Ni pairs at 3.81 Å, all of the Ni–Ni pairs at 5.37 Å and all of the Co–Co pairs at 5.37 Å)", "energy_meV_per_magnetic_atom": -8.2}, {"order": "spins opposed in half of the Co–Ni pairs at 3.81 Å, all of the Ni–Ni pairs at 5.37 Å and all of the Co–Co pairs at 5.37 Å", "energy_meV_per_magnetic_atom": -7.6}, {"order": "spins opposed in all of the Co–Ni pairs at 3.81 Å, none of the Ni–Ni pairs at 5.37 Å and all of the Co–Co pairs at 5.37 Å", "energy_meV_per_magnetic_atom": -6.9}, {"order": "Co opposed to Ni (spins opposed in all of the Co–Ni pairs at 3.81 Å, none of the Ni–Ni pairs at 5.37 Å and none of the Co–Co pairs at 5.37 Å)", "energy_meV_per_magnetic_atom": -5.4}, {"order": "parallel spins", "energy_meV_per_magnetic_atom": 0}]}, "ground_state": {"method": "r²SCAN+U", "program": "dft", "energy_above_hull_meV_per_atom": 0}, "notes_on_the_results": {"notes": ["By their coarse meshes of k-points, the list's energies can be several meV off.", "Spins are opposed in all of the Co–Ni pairs at 3.81 Å and in none of the Co–Co pairs at 4.69 Å. The spins form alternating (010) layers, 2.9 Å apart.", "This is the lowest state found from 27 collinear starts. The list's distances and energies, per Ni or Co atom, are from rougher runs with fewer k-points, on the structure relaxed from parallel spins. With the full k-points, and relaxed only where that promised a gain, this state lies 8.2 meV per Ni or Co atom below parallel spins. Relaxing this order promised next to no gain, so its structure is the one to which the parallel start relaxed. The list leaves out further states, from −6.7 up.", "The electrons with a U may settle in several states, and this is the lowest that a search found in this cell."]}}